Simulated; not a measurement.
{"subject": "Diffusion of Nb along the coincidence interface of Cu(111) with N-terminated TiN(111)", "series": ["Solutes and the host's own atoms diffusing along the coincidence interface of Cu(111) with N-terminated TiN(111), in which the moving element changes", "Diffusion of Nb along interfaces of Cu (fcc), in which the liner or cap changes"], "method": "Plane-wave PAW r²SCAN, at a cutoff of 510 eV, with no spin–orbit coupling, zero-point energy, tunnelling or entropy. The periodic cell has 147 sites and one defect, 8.8 Å from its images. Its size is fixed, as are the atoms at its second interface, 14.0 Å away through the Cu and 8.9 Å on the other side. The perfect crystal's cell has 108 sites, and meshes that are about as dense. A learned potential proposed the defect's forms and the hops between them, some of several atoms at once, from 4.5 Å into the Cu, where heights are negative, to 1.0 Å beyond the interface. The guest wasn't tried on the sites of the TiN or inside that, where it may lie lower. An optimiser of ours then relaxed on r²SCAN's forces the forms that might be lowest, and the forms and saddles of the lowest routes, aiming at 0.03 eV/Å, on 6 k-points and with a Gaussian smearing of 0.25 eV. It passed by those of the host's hops that the potential, corrected by the case's DFT results, put about 0.3 eV or more under their route's top. For some lesser hop it found only a path that stays under the route's top, and no saddle. Hops in which atoms pass from site to site in a ring round the cell were left out. Each relaxed hop was traced from end to end, in steps that move no atom by more than about 1 Å, so a short one may have no points but its ends and its top. No frequencies were calculated. Each energy is a single point on 36 k-points, with a search for lower electronic states, extrapolated from a smearing of 0.15 eV. There the program solves a few k-points and interpolates to the rest, and the search's trials take a coarser mesh. The other methods are such single points on r²SCAN's deciding structures, on 36 k-points, scaled to their own volume of Cu: PBEsol (480 eV, lengths × 0.9964) and RPBE (480 eV, lengths × 1.0269). Lengths, charges and moments are r²SCAN's. A route is a chain of hops that carries Nb on without end, at least partly along the named direction, and its migration barrier is its highest point over that defect's lowest form. A guest and its vacancy or extra atom travel together, within about half the cell's width, so routes on which they part are left out. Each activation energy counts from the lowest state in its own cell, so where the interface binds the mover it can have a higher one than the crystal and still carry more. An activation energy adds the cost of forming that defect from the lowest state of Nb in the same cell, with the host's atoms taken from or given to the perfect crystal.", "known_errors": "In random cases without a gap, a second search, twice as hard and on another potential, changed the easiest direction's value by 0.03 eV on average (2% of the mean value), and by over 0.1 eV in 4 of 32, and the other direction's by 0.02 eV on average (1% of the mean value), and by over 0.1 eV in 3 of 32. In tests, mostly of metals' grain boundaries, a new search in a cell of about twice the area changed the easiest direction's value by 0.15 eV on average (8% of the mean value), and by over 0.1 eV in 7 of 12, and the other direction's by 0.13 eV on average (6% of the mean value), and by over 0.1 eV in 3 of 11. One ordered boundary or interface at 0 K isn't a real one, which is more disordered and has many routes.", "lab_check": "This sort missed its lab check, of activation energies along wires' interfaces. Differences between liners or caps were off by 0.39 eV, or 128% of their measured size. Real liners and caps are often amorphous, and ours are crystals.", "clean_interface": {"method": "r²SCAN", "surface_cells_of_wire_and_partner": [4, 3], "angle_between_their_shortest_lattice_vectors_deg": 30.0, "wire_strain_percent": 0, "partner_principal_strains_percent": [-2.4, -2.4], "wire_thickness_A": 14.0, "partner_thickness_A": 8.9, "wire_atoms_in_a_full_layer": 12, "wire_atoms_added_at_the_interface": 0, "wires_outer_layers": [{"atoms": 12, "spacing_from_the_partners_first_layer_A": 1.69}], "pairs_across_the_interface": {"Cu-N": {"shortest_A": 1.9, "within_2.44_A": {"pairs_per_nm2": 31.6, "mean_A": 2.13}}, "Cu-Ti": {"shortest_A": 2.81, "within_3.5_A": {"pairs_per_nm2": 27.1, "mean_A": 3.06}}}, "work_of_separation_J_m2": 2.07, "work_of_parting_one_layer_within_the_wire_J_m2": 3.47, "found_by": "learned potentials' searches over translations and the number of the wire's atoms, with the lowest forms relaxed in r²SCAN. The orientation and termination were chosen, and the interface was kept sharp."}, "doubts": ["Some of these results are doubtful; see the notes after them."], "in_the_perfect_crystal": [{"defect": "Nb on a site", "searched": {"PET-MAD": {"starts": 5, "forms": 1}, "r²SCAN": {"forms": 1}}, "forms": [{"form": "A", "Nb": {"neighbours_A": {"Cu": [2.59, 2.6, 2.6, 2.6, 2.6, 2.6, 2.6, 2.6, 2.6, 2.6, 2.6, 2.6]}, "next_atom_beyond_those_A": 3.57, "Voronoi_volume_A3": 12.4, "from_the_nearest_Cu_site_A": 0.0, "Bader_charge_e": 1.1, "moment_muB": 0.0}, "over_the_lowest_form_eV": {"r²SCAN": 0.0}}], "lowest_form_over_the_lowest_state_of_Nb_here_eV": {"r²SCAN": 0.0, "PBEsol": 0.0, "RPBE": 0.0}}, {"defect": "Nb in place of Cu, with one Cu vacancy", "searched": {"PET-MAD": {"starts": 20, "forms": 6, "paths": 27}, "r²SCAN": {"forms": 9, "paths": 2, "further_tops_looked_at": 2}}, "forms": [{"form": "A", "Nb": {"neighbours_A": {"Cu": [2.55, 2.55, 2.55, 2.55, 2.59, 2.59, 2.65, 2.65, 2.65, 2.65, 2.7]}, "next_atom_beyond_those_A": 3.37, "Voronoi_volume_A3": 13.7, "from_the_nearest_Cu_site_A": 0.19, "Bader_charge_e": 1.12, "moment_muB": 0.0}, "emptiest_Cu_site_before_it_was_emptied": {"neighbours_A": {"Cu": [2.53, 2.53, 2.53, 2.53, 2.53, 2.53, 2.53, 2.53, 2.53, 2.53, 2.53, 2.53]}, "next_atom_beyond_those_A": 3.58, "Voronoi_volume_A3": 11.4}, "nearest_atom_to_that_site_now_A": 2.34, "Nb_to_that_A": 2.34, "over_the_lowest_form_eV": {"r²SCAN": 0.0}}, {"form": "B", "Nb": {"neighbours_A": {"Cu": [2.59, 2.59, 2.59, 2.59, 2.6, 2.6, 2.6, 2.6, 2.6, 2.6, 2.61, 2.61]}, "next_atom_beyond_those_A": 3.55, "Voronoi_volume_A3": 12.4, "from_the_nearest_Cu_site_A": 0.02, "Bader_charge_e": 1.1, "moment_muB": 0.0}, "emptiest_Cu_site_before_it_was_emptied": {"neighbours_A": {"Cu": [2.53, 2.53, 2.53, 2.53, 2.53, 2.53, 2.53, 2.53, 2.53, 2.53, 2.53, 2.53]}, "next_atom_beyond_those_A": 3.58, "Voronoi_volume_A3": 11.4}, "nearest_atom_to_that_site_now_A": 2.45, "Nb_to_that_A": 4.36, "over_the_lowest_form_eV": {"r²SCAN": 0.03}}, {"form": "C", "Nb": {"neighbours_A": {"Cu": [2.59, 2.59, 2.6, 2.6, 2.6, 2.6, 2.6, 2.6, 2.6, 2.6, 2.6, 2.61]}, "next_atom_beyond_those_A": 3.56, "Voronoi_volume_A3": 12.4, "from_the_nearest_Cu_site_A": 0.01, "Bader_charge_e": 1.1, "moment_muB": 0.0}, "emptiest_Cu_site_before_it_was_emptied": {"neighbours_A": {"Cu": [2.53, 2.53, 2.53, 2.53, 2.53, 2.53, 2.53, 2.53, 2.53, 2.53, 2.53, 2.53]}, "next_atom_beyond_those_A": 3.58, "Voronoi_volume_A3": 11.4}, "nearest_atom_to_that_site_now_A": 2.48, "Nb_to_that_A": 6.68, "over_the_lowest_form_eV": {"r²SCAN": 0.04}}, {"form": "D", "Nb": {"neighbours_A": {"Cu": [2.59, 2.59, 2.59, 2.59, 2.59, 2.59, 2.59, 2.59, 2.59, 2.59, 2.59, 2.6]}, "next_atom_beyond_those_A": 3.56, "Voronoi_volume_A3": 12.3, "from_the_nearest_Cu_site_A": 0.0, "Bader_charge_e": 1.09, "moment_muB": 0.0}, "emptiest_Cu_site_before_it_was_emptied": {"neighbours_A": {"Cu": [2.53, 2.53, 2.53, 2.53, 2.53, 2.53, 2.53, 2.53, 2.53, 2.53, 2.53, 2.53]}, "next_atom_beyond_those_A": 3.58, "Voronoi_volume_A3": 11.4}, "nearest_atom_to_that_site_now_A": 2.48, "Nb_to_that_A": 3.58, "over_the_lowest_form_eV": {"r²SCAN": 0.12}}], "lowest_form_over_the_lowest_state_of_Nb_here_eV": {"r²SCAN": 1.08, "PBEsol": 1.19, "RPBE": 0.96}, "main_hops": [{"hop": 1, "between_forms": ["A", "A"], "atoms_that_move_A": [["Nb", 2.15]], "Nb_at_the_top": {"neighbours_A": {"Cu": [2.45, 2.45, 2.45, 2.45, 2.76, 2.77, 2.77, 2.77]}, "next_atom_beyond_those_A": 3.27, "Voronoi_volume_A3": 15.2, "Bader_charge_e": 1.15, "moment_muB": 0.0}, "top_over_its_two_ends_eV": {"r²SCAN": [0.59, 0.59]}, "top_over_the_lowest_form_eV": {"r²SCAN": 0.59}}, {"hop": 2, "between_forms": ["A", "B"], "atoms_that_move_A": [["Cu", 2.43]], "Cu_at_the_top": {"neighbours_A": {"Cu": [2.34, 2.34, 2.34, 2.34]}, "next_atom_beyond_those_A": 2.68, "Voronoi_volume_A3": 14.4, "Bader_charge_e": 0.05, "moment_muB": 0.0}, "top_over_its_two_ends_eV": {"r²SCAN": [0.7, 0.67]}, "top_over_the_lowest_form_eV": {"r²SCAN": 0.7}}], "lowest_route_in_any_direction": {"hops_in_a_repeat": 7, "repeat_A": 2.53, "highest_hop": 2, "migration_barrier_eV": {"r²SCAN": 0.7, "PBEsol": 0.71, "RPBE": 0.63}}}, {"defect": "Nb as an interstitial, or on a site beside an interstitial Cu atom", "not_calculated": "The learned potential put this defect's forms, and any routes that it found, over 1 eV above another's."}], "at_the_interface": [{"defect": "Nb on a site", "searched": {"PET-MAD": {"starts": 20, "forms": 4}, "r²SCAN": {"forms": 1}}, "forms": [{"form": "A", "Nb": {"height_A": -0.39, "neighbours_A": {"N": [2.01, 2.02, 2.12]}, "next_atom_beyond_those_A": 2.57, "Voronoi_volume_A3": 11.1, "from_the_nearest_Cu_site_A": 0.78, "Bader_charge_e": 1.78, "moment_muB": 0.0}, "over_the_lowest_form_eV": {"r²SCAN": 0.0}}], "lowest_form_over_the_lowest_state_of_Nb_here_eV": {"PBEsol": 0.0}}, {"defect": "Nb in place of Cu, with one Cu vacancy", "searched": {"PET-MAD": {"starts": 96, "forms": 60, "paths": 150}, "r²SCAN": {"forms": 17, "paths": 9, "further_tops_looked_at": 9}}, "forms": [{"form": "A", "Nb": {"height_A": -0.37, "neighbours_A": {"N": [1.97, 1.99, 2.08]}, "next_atom_beyond_those_A": 2.54, "Voronoi_volume_A3": 12.1, "from_the_nearest_Cu_site_A": 0.8, "Bader_charge_e": 1.86, "moment_muB": 0.0}, "emptiest_Cu_site_before_it_was_emptied": {"height_A": -0.81, "neighbours_A": {"N": [2.17, 2.18]}, "next_atom_beyond_those_A": 2.51, "Voronoi_volume_A3": 10.9}, "nearest_atom_to_that_site_now_A": 2.17, "Nb_to_that_A": 2.32, "over_the_lowest_form_eV": {"r²SCAN": 0.0}}, {"form": "B", "Nb": {"height_A": -0.36, "neighbours_A": {"N": [2.0, 2.0, 2.07]}, "next_atom_beyond_those_A": 2.56, "Voronoi_volume_A3": 11.4, "from_the_nearest_Cu_site_A": 0.83, "Bader_charge_e": 1.83, "moment_muB": 0.0}, "emptiest_Cu_site_before_it_was_emptied": {"height_A": -0.81, "neighbours_A": {"N": [2.17, 2.18]}, "next_atom_beyond_those_A": 2.51, "Voronoi_volume_A3": 10.9}, "nearest_atom_to_that_site_now_A": 1.95, "Nb_to_that_A": 4.76, "host_atoms_well_off_their_sites": 1, "over_the_lowest_form_eV": {"r²SCAN": 0.03}}, {"form": "C", "Nb": {"height_A": -0.38, "neighbours_A": {"N": [1.95, 2.02, 2.14]}, "next_atom_beyond_those_A": 2.61, "Voronoi_volume_A3": 11.4, "from_the_nearest_Cu_site_A": 0.75, "Bader_charge_e": 1.82, "moment_muB": 0.0}, "emptiest_Cu_site_before_it_was_emptied": {"height_A": -0.81, "neighbours_A": {"N": [2.17, 2.18]}, "next_atom_beyond_those_A": 2.51, "Voronoi_volume_A3": 10.9}, "nearest_atom_to_that_site_now_A": 1.93, "Nb_to_that_A": 2.88, "over_the_lowest_form_eV": {"r²SCAN": 0.42}}], "lowest_form_over_the_lowest_state_of_Nb_here_eV": {"r²SCAN": 0.0, "PBEsol": 0.1, "RPBE": 0.0}, "main_hops": [{"hop": 1, "between_forms": ["one that isn't listed", "one that isn't listed"], "atoms_that_move_A": [["Nb", 2.7], ["Cu", 1.24], ["Cu", 1.16], ["Cu", 1.03], ["Cu", 0.99], ["Cu", 0.98], ["Cu", 0.97], ["Cu", 0.96], ["Cu", 0.94], ["Cu", 0.93], ["Cu", 0.87]], "Nb_at_the_top": {"height_A": -0.56, "neighbours_A": {"N": [1.95, 2.04]}, "next_atom_beyond_those_A": 2.43, "Voronoi_volume_A3": 13.3, "Bader_charge_e": 1.77, "moment_muB": 0.0}, "top_over_the_lowest_form_eV": {"r²SCAN": 2.05}}, {"hop": 2, "between_forms": ["C", "A"], "atoms_that_move_A": [["Nb", 2.71], ["Cu", 1.22], ["Cu", 1.17], ["Cu", 1.0], ["Cu", 0.98], ["Cu", 0.97], ["Cu", 0.93], ["Cu", 0.92], ["Cu", 0.92], ["Cu", 0.92], ["Cu", 0.84], ["Cu", 0.81], ["Cu", 0.81], ["Cu", 0.81], ["Cu", 0.8]], "Nb_at_the_top": {"height_A": -0.56, "neighbours_A": {"N": [1.93, 2.05]}, "next_atom_beyond_those_A": 2.46, "Voronoi_volume_A3": 13.6, "Bader_charge_e": 1.77, "moment_muB": 0.0}, "top_over_its_two_ends_eV": {"r²SCAN": [1.71, 2.14]}, "top_over_the_lowest_form_eV": {"r²SCAN": 2.14}}], "lowest_route_along_[-101]": {"hops_in_a_repeat": 10, "repeat_A": {"[-101]": 5.06, "[1-21]": 0.0}, "highest_hop": 2, "migration_barrier_eV": {"r²SCAN": 2.14, "PBEsol": 2.12, "RPBE": 2.23}}, "lowest_route_along_[1-21]": {"hops_in_a_repeat": 10, "repeat_A": {"[-101]": 2.53, "[1-21]": 4.38}, "highest_hop": 2, "migration_barrier_eV": {"r²SCAN": 2.14, "PBEsol": 2.12, "RPBE": 2.23}}}, {"defect": "Nb as an interstitial, or on a site beside an interstitial Cu atom", "searched": {"PET-MAD": {"starts": 148, "forms": 58, "paths": 334}, "r²SCAN": {"forms": 9, "paths": 1, "further_tops_looked_at": 8}}, "forms": [{"form": "A", "Nb": {"height_A": -0.37, "neighbours_A": {"N": [2.0, 2.02, 2.12]}, "next_atom_beyond_those_A": 2.59, "Voronoi_volume_A3": 11.1, "from_the_nearest_Cu_site_A": 0.8, "Bader_charge_e": 1.78, "moment_muB": 0.0}, "Cu_atom_farthest_off_a_site": {"height_A": -2.0, "neighbours_A": {"Cu": [2.15, 2.19, 2.19, 2.22, 2.44, 2.49, 2.55]}, "next_atom_beyond_those_A": 2.78, "Voronoi_volume_A3": 10.6, "from_the_nearest_Cu_site_A": 1.24}, "Nb_to_that_A": 5.02, "host_atoms_well_off_their_sites": 4, "over_the_lowest_form_eV": {"r²SCAN": 0.0}}, {"form": "B", "Nb": {"height_A": -0.36, "neighbours_A": {"N": [2.01, 2.01, 2.11]}, "next_atom_beyond_those_A": 2.56, "Voronoi_volume_A3": 11.2, "from_the_nearest_Cu_site_A": 0.82, "Bader_charge_e": 1.79, "moment_muB": 0.0}, "Cu_atom_farthest_off_a_site": {"height_A": -2.02, "neighbours_A": {"Cu": [2.16, 2.16, 2.2, 2.22, 2.41, 2.42, 2.51]}, "next_atom_beyond_those_A": 2.8, "Voronoi_volume_A3": 10.5, "from_the_nearest_Cu_site_A": 1.24}, "Nb_to_that_A": 5.12, "host_atoms_well_off_their_sites": 3, "over_the_lowest_form_eV": {"r²SCAN": 0.06}}], "main_hops": [], "lowest_route_along_[-101]": "None was finished.", "lowest_route_along_[1-21]": "None was finished."}], "result": {"in the perfect crystal": {"carried_in_r²SCAN_by": "Nb in place of Cu, with one Cu vacancy", "activation_energy_eV": {"r²SCAN": 1.78, "PBEsol": 1.9, "RPBE": 1.59}}, "along [-101]": {"carried_in_r²SCAN_by": "Nb in place of Cu, with one Cu vacancy", "activation_energy_eV": {"r²SCAN": 2.14, "PBEsol": 2.22, "RPBE": 2.23}}, "along [1-21]": {"carried_in_r²SCAN_by": "Nb in place of Cu, with one Cu vacancy", "activation_energy_eV": {"r²SCAN": 2.14, "PBEsol": 2.22, "RPBE": 2.23}}, "segregation_energy_eV_negative_if_bound": {"r²SCAN": -2.42, "PBEsol": -2.58, "RPBE": -2.71}, "easiest_top_over_the_lowest_state_in_the_perfect_crystal_eV": {"r²SCAN": -0.29, "PBEsol": -0.35, "RPBE": -0.47}, "easiest_direction_less_the_perfect_crystal_eV": {"r²SCAN": 0.36, "PBEsol": 0.33, "RPBE": 0.64}, "agreement": "The methods agree on the sign. In r²SCAN, PBEsol and RPBE the activation energy is higher along the interface. They span 0.31 eV, or 48% of the largest.", "with_the_segregation_energy_counted": {"about": "That difference plus the segregation energy is the change in the activation energy of the flux of Nb, while it's dilute and in equilibrium with the perfect crystal. A strongly bound one soon fills its sites, and then gains less.", "easiest_direction_less_the_perfect_crystal_eV": {"r²SCAN": -2.07, "PBEsol": -2.25, "RPBE": -2.07}, "agreement": "The methods agree on the sign. In r²SCAN, PBEsol and RPBE that flux has a lower activation energy along the interface. They span 0.18 eV, or 8% of the largest."}, "log10_rates": {"about": "The common logarithm of (kT/h) exp(−E/kT), per second, with that activation energy as E. The prefactor is assumed, and entropies and correlation are left out, so it may be off by a few powers of ten.", "at_100_C": {"easiest direction": {"r²SCAN": -16.0, "PBEsol": -17.1, "RPBE": -17.2, "spread": 1.2}, "perfect crystal": {"r²SCAN": -11.2, "PBEsol": -12.8, "RPBE": -8.6, "spread": 4.2}}, "at_400_C": {"easiest direction": {"r²SCAN": -2.9, "PBEsol": -3.5, "RPBE": -3.5, "spread": 0.6}, "perfect crystal": {"r²SCAN": -0.2, "PBEsol": -1.1, "RPBE": 1.2, "spread": 2.3}}}}, "structures": {"of": "Nb in place of Cu, with one Cu vacancy, at the interface, relaxed in r²SCAN", "cell_A": [[7.5849, 4.3791, 0.0], [-7.5849, 4.3791, 0.0], [0.0, 0.0, 22.9093]], "interface_at_z_A": 11.45, "symbols": "Ti Ti Ti N N N Ti Ti Ti N N N Ti Ti Ti N N N Cu Cu Cu Cu Cu Cu Cu Cu Cu Cu Cu Cu N N N Ti Ti Ti N N N Ti Ti Ti N N N N N N Ti Ti Ti N N N Ti Ti Ti N N N N N N Ti Ti Ti N N N Ti Ti Ti N N N Cu Cu Cu Cu Cu Cu Cu Cu Cu Cu Cu Cu Cu Cu Cu Cu Cu Cu Cu Cu Cu Cu Cu Cu Cu Cu Cu Cu Cu Cu Cu Cu Cu Cu Cu Cu Cu Cu Cu Cu Cu Cu Cu Cu Cu Cu Cu Cu Cu Cu Cu Cu Cu Cu Cu Cu Cu Cu Cu Cu Cu Cu Cu Cu Cu Cu Cu Cu Cu Cu Nb", "lowest_form_A": [[1.69, 2.92, 18.44], [1.68, 0.01, 18.44], [4.21, 1.46, 18.44], [-0.0, 2.92, 19.38], [5.05, 0.01, 19.52], [2.52, 1.47, 19.52], [-0.84, 7.3, 18.44], [-0.85, 4.39, 18.44], [1.68, 5.84, 18.44], [-2.53, 7.3, 19.38], [2.52, 4.38, 19.52], [-0.0, 5.84, 19.52], [4.22, 7.3, 18.44], [4.21, 4.39, 18.44], [6.73, 5.84, 18.44], [2.52, 7.3, 19.38], [7.58, 4.38, 19.52], [5.05, 5.84, 19.52], [-0.0, 2.92, 21.28], [1.27, 0.71, 21.13], [3.8, 0.76, 21.13], [2.5, 2.93, 21.13], [-2.53, 7.3, 21.28], [-1.26, 5.09, 21.13], [1.27, 5.14, 21.13], [-0.03, 7.31, 21.13], [2.52, 7.3, 21.28], [3.8, 5.09, 21.13], [6.33, 5.14, 21.13], [5.03, 7.31, 21.13], [0.14, 2.95, 12.22], [5.08, 0.02, 12.28], [2.59, 1.49, 12.25], [3.4, 0.03, 13.39], [0.86, 1.44, 13.43], [3.46, 2.94, 13.5], [1.71, 0.01, 14.67], [4.25, 1.46, 14.68], [1.71, 2.94, 14.67], [2.54, 1.48, 15.92], [0.04, 2.94, 15.9], [5.08, 0.03, 15.87], [0.85, 1.47, 17.13], [3.38, 2.93, 17.13], [3.39, 0.01, 17.11], [-2.52, 7.34, 12.39], [2.57, 4.38, 12.24], [0.03, 5.86, 12.3], [0.85, 4.46, 13.38], [-1.66, 5.86, 13.28], [0.87, 7.33, 13.27], [-0.82, 4.4, 14.64], [1.71, 5.86, 14.66], [-0.82, 7.32, 14.67], [0.02, 5.86, 15.87], [-2.52, 7.31, 15.9], [2.54, 4.38, 15.91], [-1.67, 5.85, 17.12], [0.85, 7.31, 17.12], [0.85, 4.4, 17.12], [2.57, 7.33, 12.36], [7.6, 4.43, 12.31], [5.1, 5.84, 12.28], [5.94, 4.4, 13.35], [3.4, 5.85, 13.36], [5.96, 7.32, 13.3], [4.24, 4.42, 14.68], [6.76, 5.87, 14.66], [4.26, 7.31, 14.64], [5.08, 5.84, 15.87], [2.53, 7.32, 15.87], [7.62, 4.41, 15.88], [3.38, 5.86, 17.11], [5.91, 7.31, 17.11], [5.91, 4.4, 17.12], [1.19, 2.15, 0.31], [2.46, -0.02, 0.31], [4.98, -0.03, 0.26], [3.71, 2.16, 0.3], [2.38, 1.4, 2.37], [1.12, 3.59, 2.36], [-1.41, 3.59, 2.35], [-0.15, 1.39, 2.35], [1.05, 0.63, 4.41], [-0.21, 2.82, 4.4], [2.32, 2.83, 4.42], [3.58, 0.64, 4.41], [2.25, -0.12, 6.48], [0.99, 2.06, 6.46], [3.5, 2.07, 6.48], [4.76, -0.12, 6.45], [0.91, 3.49, 8.53], [2.14, 1.32, 8.58], [-0.36, 1.29, 8.48], [-1.64, 3.51, 8.45], [3.33, 0.62, 10.57], [0.7, 0.39, 10.5], [-0.55, 2.73, 10.39], [-1.33, 6.53, 0.31], [-0.07, 4.36, 0.31], [2.46, 4.35, 0.27], [1.18, 6.54, 0.3], [-0.14, 5.77, 2.37], [-1.4, 7.96, 2.36], [-3.94, 7.97, 2.36], [-2.68, 5.78, 2.35], [-1.48, 5.01, 4.41], [-2.74, 7.2, 4.42], [-0.21, 7.2, 4.42], [1.06, 5.01, 4.42], [-0.28, 4.25, 6.45], [-1.54, 6.44, 6.48], [0.99, 6.42, 6.46], [2.26, 4.24, 6.49], [-1.54, 7.86, 8.58], [-0.35, 5.63, 8.53], [-2.89, 5.7, 8.51], [-4.17, 7.86, 8.6], [-0.25, 6.82, 10.62], [-1.74, 4.89, 10.53], [-2.82, 7.13, 10.52], [3.72, 6.53, 0.32], [4.99, 4.36, 0.32], [7.51, 4.35, 0.26], [6.23, 6.54, 0.3], [4.91, 5.78, 2.37], [3.65, 7.97, 2.36], [1.12, 7.97, 2.36], [2.39, 5.77, 2.36], [3.59, 5.01, 4.44], [2.32, 7.2, 4.42], [4.84, 7.21, 4.41], [6.11, 5.0, 4.41], [4.79, 4.24, 6.52], [3.52, 6.44, 6.49], [6.03, 6.43, 6.45], [7.32, 4.24, 6.46], [3.46, 7.88, 8.56], [4.72, 5.69, 8.57], [2.17, 5.66, 8.54], [0.94, 7.82, 8.5], [4.64, 7.14, 10.72], [5.89, 4.92, 10.63], [3.41, 5.0, 10.54], [2.18, 7.14, 10.51], [1.88, 2.91, 11.09]], "top_of_the_easiest_route_A": [[1.69, 2.92, 18.44], [1.68, 0.01, 18.44], [4.21, 1.46, 18.44], [-0.0, 2.92, 19.38], [5.05, 0.01, 19.52], [2.52, 1.47, 19.52], [-0.84, 7.3, 18.44], [-0.85, 4.39, 18.44], [1.68, 5.84, 18.44], [-2.53, 7.3, 19.38], [2.52, 4.38, 19.52], [-0.0, 5.84, 19.52], [4.22, 7.3, 18.44], [4.21, 4.39, 18.44], [6.73, 5.84, 18.44], [2.52, 7.3, 19.38], [7.58, 4.38, 19.52], [5.05, 5.84, 19.52], [-0.0, 2.92, 21.28], [1.27, 0.71, 21.13], [3.8, 0.76, 21.13], [2.5, 2.93, 21.13], [-2.53, 7.3, 21.28], [-1.26, 5.09, 21.13], [1.27, 5.14, 21.13], [-0.03, 7.31, 21.13], [2.52, 7.3, 21.28], [3.8, 5.09, 21.13], [6.33, 5.14, 21.13], [5.03, 7.31, 21.13], [-0.03, 2.96, 12.38], [5.03, 0.04, 12.28], [2.53, 1.58, 12.25], [3.34, 0.06, 13.29], [0.81, 1.49, 13.28], [3.31, 2.91, 13.53], [1.66, 0.04, 14.65], [4.19, 1.47, 14.67], [1.64, 2.94, 14.69], [2.5, 1.47, 15.89], [-0.01, 2.92, 15.88], [5.02, 0.04, 15.87], [0.82, 1.47, 17.12], [3.35, 2.93, 17.12], [3.36, 0.02, 17.12], [-2.64, 7.34, 12.22], [2.45, 4.41, 12.3], [-0.01, 5.88, 12.27], [0.79, 4.42, 13.42], [-1.72, 5.89, 13.32], [0.8, 7.33, 13.38], [-0.89, 4.41, 14.65], [1.66, 5.86, 14.68], [-0.89, 7.32, 14.65], [-0.03, 5.86, 15.89], [-2.54, 7.33, 15.9], [2.51, 4.41, 15.92], [-1.7, 5.85, 17.12], [0.82, 7.32, 17.12], [0.82, 4.39, 17.12], [2.49, 7.32, 12.38], [7.55, 4.38, 12.28], [5.01, 5.86, 12.26], [5.87, 4.44, 13.31], [3.36, 5.91, 13.36], [5.86, 7.34, 13.35], [4.19, 4.41, 14.66], [6.71, 5.86, 14.64], [4.19, 7.33, 14.65], [5.02, 5.84, 15.88], [2.5, 7.32, 15.89], [7.56, 4.4, 15.88], [3.36, 5.86, 17.12], [5.88, 7.32, 17.1], [5.88, 4.4, 17.12], [1.33, 2.15, 0.31], [2.6, -0.02, 0.32], [5.12, -0.04, 0.26], [3.84, 2.15, 0.31], [2.66, 1.39, 2.37], [1.39, 3.58, 2.37], [-1.14, 3.57, 2.37], [0.13, 1.39, 2.36], [1.47, 0.63, 4.43], [0.19, 2.81, 4.44], [2.72, 2.82, 4.42], [3.99, 0.6, 4.4], [2.79, -0.14, 6.49], [1.53, 2.06, 6.5], [4.05, 2.02, 6.41], [5.31, -0.19, 6.45], [1.63, 3.48, 8.65], [2.88, 1.33, 8.56], [0.33, 1.3, 8.54], [-0.99, 3.44, 8.59], [4.14, 0.51, 10.54], [1.73, 0.79, 10.62], [0.29, 2.72, 10.53], [-1.2, 6.52, 0.3], [0.07, 4.36, 0.32], [2.59, 4.34, 0.27], [1.31, 6.53, 0.32], [0.13, 5.76, 2.38], [-1.13, 7.96, 2.35], [-3.67, 7.96, 2.36], [-2.4, 5.75, 2.35], [-1.07, 4.99, 4.42], [-2.33, 7.18, 4.38], [0.2, 7.19, 4.42], [1.45, 5.0, 4.47], [0.25, 4.23, 6.55], [-1.0, 6.41, 6.46], [1.51, 6.42, 6.55], [2.78, 4.23, 6.51], [-0.89, 7.86, 8.46], [0.27, 5.67, 8.65], [-2.22, 5.58, 8.45], [-3.4, 7.81, 8.4], [0.42, 7.24, 10.68], [1.35, 5.01, 10.69], [-1.04, 4.74, 10.77], [-1.92, 6.91, 10.38], [3.85, 6.52, 0.3], [5.12, 4.36, 0.31], [7.65, 4.35, 0.26], [6.37, 6.53, 0.32], [5.18, 5.76, 2.37], [3.92, 7.94, 2.36], [1.39, 7.96, 2.37], [2.65, 5.76, 2.37], [3.98, 4.99, 4.42], [2.71, 7.18, 4.44], [5.24, 7.17, 4.42], [6.53, 5.0, 4.4], [5.34, 4.23, 6.41], [4.03, 6.39, 6.5], [6.57, 6.41, 6.49], [7.87, 4.25, 6.46], [4.09, 7.8, 8.53], [5.35, 5.59, 8.55], [2.85, 5.59, 8.67], [1.59, 7.9, 8.58], [5.27, 6.88, 10.59], [6.67, 4.87, 10.55], [2.83, 7.11, 10.53], [3.56, 3.69, 10.89]]}, "notes_on_the_results": {"doubts": ["For Nb on a site, at the interface: in its lowest form the two sides have sheared by 0.5 Å, which one defect couldn't do to a wide interface, so its energy depends on the cell's coverage.", "For Nb in place of Cu, with one Cu vacancy, at the interface: in its lowest form the two sides have sheared by 0.4 Å, which one defect couldn't do to a wide interface, so its energy depends on the cell's coverage.", "For Nb in place of Cu, with one Cu vacancy, at the interface: its highest hop along [-101] moves 15 atoms at once, by 15.8 Å in all, in a cell only 8.8 Å wide, so its barrier may depend on that width.", "For Nb in place of Cu, with one Cu vacancy, at the interface: its highest hop along [1-21] moves 15 atoms at once, by 15.8 Å in all, in a cell only 8.8 Å wide, so its barrier may depend on that width.", "For Nb as an interstitial, or on a site beside an interstitial Cu atom, at the interface: in this narrow cell it can travel through its periodic image, by a closed row of displaced atoms or by leaving a part of itself behind, which is no lone defect's route. Such forms, and the hops whose proposed paths do so, were set aside. ", "For Nb as an interstitial, or on a site beside an interstitial Cu atom, at the interface: in its lowest form the two sides have sheared by 0.5 Å, which one defect couldn't do to a wide interface, so its energy depends on the cell's coverage."]}, "run_times": ["search for forms and paths on the learned potential PET-MAD, 37 runs (107 to 148 atoms): 1 to 6,899 s each on 8 vCPUs (AMD EPYC, AMD EPYC 9755, AMD EPYC 9845, Intel Xeon).", "search for forms and paths on the learned potential PET-MAD, 5 runs (146 to 148 atoms): 25 to 6,288 s each on 16 vCPUs (AMD EPYC 9755, Intel Xeon 6975P-C).", "force constants on the learned potential PET-MAD, from which DFT's optimiser starts, 24 runs (146 to 148 atoms): 52 to 309 s each on 8 vCPUs (AMD EPYC 9755).", "r²SCAN relaxations of forms, paths and saddles in the DFT code, 35 runs (146 to 148 atoms): 15 to 385 s each on one H100.", "r²SCAN single point, with a search for lower electronic states, in the DFT code, 17 runs (107 to 148 atoms): 30 to 49 s each on one H100.", "PBEsol stresses of the perfect crystal, for its lattice, in the DFT code (1 atoms): 4 s on 16 vCPUs (AMD EPYC).", "PBEsol single point, with a search for lower electronic states, in the DFT code, 11 runs (107 to 148 atoms): 22 to 29 s each on one H100.", "RPBE stresses of the perfect crystal, for its lattice, in the DFT code (1 atoms): 5 s on 16 vCPUs (AMD EPYC).", "RPBE single point, with a search for lower electronic states, in the DFT code, 11 runs (107 to 148 atoms): 26 to 43 s each on one H100.", "r²SCAN relaxations of forms, paths and saddles in the DFT code, 12 runs (107 to 108 atoms): 292 to 774 s each on 16 vCPUs (AMD EPYC 9755, Intel Xeon 6975P-C)."]}